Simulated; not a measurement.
{"formula": "MgBeSn2As4", "space_group": "I-4", "property": "refractive index and optical absorption", "method": {"name": "r²SCAN+rVV10 by independent particles, moved to HSE06's gap, without excitons, local fields, phonons or spin–orbit coupling", "program": "dft", "known_error": "In our tests on 54 crystals with direct gaps over 1.2 eV, it missed the refractive index measured below the gap by 3% on average, while Abbe numbers were about a quarter too high, and absorption near the edge was often only half the measured."}, "notes": ["The onsets share the error of HSE06's gap. In our tests on 150 semiconductors to which it gave 1 to 4 eV, HSE06 missed the measured gap by 0.3 eV on average, and was up to about 1 eV too narrow in ionic ones.", "The remaining notes are on the crystal's structure and ground state.", "With spin–orbit coupling a gap in r²SCAN+rVV10 is usually too narrow, so it needn't be nearer the real one than the gap without."], "caution": "Some of these results are doubtful; see the notes after them.", "structure": {"cell": {"a": 5.788, "c": 11.727}, "sites": [["Mg", "2a", 0, 0, 0], ["Be", "2c", 0, 0.5, 0.25], ["Sn", "2b", 0, 0, 0.5], ["Sn", "2d", 0, 0.5, 0.75], ["As", "8g", 0.2216, 0.2729, 0.1341]], "relaxed_in": "r²SCAN+rVV10", "starting_structure": "a calculated one from the Open Quantum Materials Database"}, "values": {"refractive_index_at_long_wavelengths": 3.25, "electronic_permittivity": 10.6, "refractive_index_at_589_nm": 3.91, "refractive_index_at_589_nm_by_polarisation": {"across c": 3.94, "along c": 3.84}, "birefringence_at_long_wavelengths": 0.051, "birefringence_at_589_nm": 0.093, "abbe_number": null, "onset_of_direct_absorption_at_1_per_μm_eV": 1.35, "onset_above_band_gap_eV": 0.09, "onset_of_direct_absorption_at_10_per_μm_eV": 2.2, "direct_absorption_at_589_nm_per_μm": 7.9, "efficiency_of_an_ideal_solar_cell_0.5_μm_thick_by_direct_absorption_percent": 30.4}, "ground_state": {"method": "r²SCAN+rVV10", "program": "dft", "energy_above_hull_meV_per_atom": 23, "magnetic_order": "none"}, "notes_on_the_results": {"notes": ["Every transition is moved up by 0.35 eV, which makes the least direct gap 1.27 eV, as in HSE06. That is also its band gap.", "The transition across r²SCAN+rVV10's least direct gap, at Γ, is allowed: its Kane energy 2|p|²/m is 6.0 eV, as a mean over polarisations (9.1 across c and 0.00 along c). That is summed over the 2 transitions within about 0.03 eV of the lowest. Another strong transition lies only 0.10 eV higher, and isn't counted.", "Some polarisation reaches 1 per μm at 1.31 eV, and at 1.41 eV all of them do, a spread of 0.09 eV. By axis, it is first reached at 1.31 eV across c and 1.41 eV along c.", "Up to 8 eV, the mean ε₂, smoothed, has a peak of 16 at 4.7 eV.", "Light of 589 nm lies above the direct gap, so the index there is the real part of a complex one, which we haven't tested and which can change fast with the wavelength. The mean index rises by 0.2495 from 656 to 486 nm, for an Abbe number of 11.7, which doesn't count, since the crystal absorbs at or near those wavelengths.", "Sunlight (AM1.5G) offers 36.8 mA/cm² above the band gap of 1.27 eV, of which a film 500 nm thick on a mirror, with no reflection at its front, absorbs 34.0. With only the radiative loss of a perfect absorber with that gap, a film's efficiency would be 30.4%.", "Spin–orbit coupling, which is left out, narrows the least direct gap by 0.12 eV, and may move the onsets by as much.", "The remaining notes are on the crystal's structure and ground state.", "At its size, the gap in r²SCAN+rVV10 is typically 20 to 40% too narrow, by our tests, and can be under half the real one."]}, "run_times": {"this_property": ["HSE06 single point with band energies (8 atoms, 75 k-points, bands at 2 k-points): 35 s on 16 vCPUs (AMD EPYC).", "r²SCAN+rVV10 single point with independent-particle optics, 2 runs (8 atoms, 200 k-points): 37 s (1 k-point for the optics, 13 empty bands) and 7.6 min (37 empty bands) on 4 vCPUs (Intel Xeon).", "Together these used 42 vCPU-minutes."]}}